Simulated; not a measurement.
{"step": "Cu(P(CH3)3)(acac)* → Cu(acac)* + P(CH3)3*", "abbreviations": {"acac": "acetylacetonate, C5H7O2"}, "face": "Cu(111)", "about": "Part of a network of reactions for the thermal atomic layer deposition of Cu on itself. The slab was cut from the crystal at rev-vdW-DF2's lattice (a = 3.608 Å), and is 6.2 Å thick, with its lowest 50% of atoms held. In rev-vdW-DF2's tests of this slab with Cl, CO and an adatom, a finer k-mesh than the energies' moved an energy of adsorption by up to 0.02 eV (1.4%), a wider cell (where the site was the same) by 0.03 eV (2.2%), and more held layers by 0.04 eV (3.0%), where the percentages are of those energies' mean size.", "method": "Plane-wave PAW DFT in our DFT code. rev-vdW-DF2 made the structures and vibrations, from starts that learned potentials proposed, and r²SCAN+rVV10, optB88-vdW and RPBE are single points on those structures. optB88-vdW is close kin to rev-vdW-DF2, so their agreement shows little, and RPBE has no dispersion, so it binds large fragments too weakly. A star marks what is adsorbed. Each fragment is alone in its cell on a clean face, where a film that grows is crowded and rough. Energies are electronic, with no zero-point energy unless they say so. The slab is Cu100, with its lowest 50 atoms held, in a cell of 1.41 nm² by 25 Å, with a dipole correction. Its k-mesh is 2×2 shifted for structures and 3×3 shifted for energies, which are extrapolated from a Gaussian smearing of 0.2 eV. Each energy had a search for lower electronic states. rev-vdW-DF2's also tested for a magnet, and the other methods have spin only where it found one. Wavenumbers are with the slab held still, so by the reduced mass the stretch of a bond to one of its atoms is too low, by up to about half where that atom is much the lighter. Reactants and products are each at their lowest found, and apart, from runs that aren't among those timed here. For a metal complex that any cycle doses, a whole silane, H2, O2, O3 and N2O, that is only among the forms in which it lands from the gas. Free molecules and solids were relaxed in rev-vdW-DF2 too, in cells and meshes of their own, and each method has one cutoff for them and the slab. Atoms count as bonded within 1.22 times the sum of their covalent radii plus 0.1 Å, and hollows of different stacking aren't told apart.", "search": "The learned potential PET-MAD began 18 scans and 40 guesses with the bonds half made, and refined the lowest, which it also tried at 24 other places. Another learned potential climbed from 32 copies of the lowest tops. DFT tried 2 of the lowest paths, and a lower one may exist. Moves between sites and conformers are taken to be faster than the step. One calculator jumped between all these structures, which is the likely cause of any warning on its trajectory's energy.", "known_errors": ["Against 15 barriers of small molecules on Ru, Rh, Ir and NiAl, derived from measurements (three are those of functionals that match molecular beams, one of them RPBE), the mean absolute error was 0.41 eV (46% of the mean size) in rev-vdW-DF2, 0.50 (55%) in r²SCAN+rVV10, 0.35 (39%) in optB88-vdW and 0.16 (18%) in RPBE. On average rev-vdW-DF2 put the 7 from the gas 0.56 eV (77%) too low, the 5 splittings on the surface 0.29 eV (31%) too low and the 3 recombinations 0.28 eV (22%) too high. In rev-vdW-DF2, 29 differences between them of over 0.2 eV (0.87 on average) were 58% off, and 86% had the right sign. So rev-vdW-DF2 missed our pass mark (0.2 eV and 25%, with differences under 50% off and 85% right in sign). RPBE met it. Trends between faces are barely tested. No measured case had a halogen, a precursor or a large ligand, or was on Mo or a silicide.", "In all 26 whole reactions that were checked against tabulated enthalpies (of metal halides, carbonyls and RuO₄), all four methods put the way from the gaseous precursor to the film too far uphill, by a mean 1.6 to 1.9 eV a molecule (47% to 57% of the mean size). Their spread doesn't show this error, and how it's shared among the steps is unknown.", "A random 162 steps were searched again on PET-MAD alone, about three times as hard and from another seed. In rev-vdW-DF2 its top was over 0.1 eV lower (about 14% of a typical barrier) in 24, and that much higher in 11. Only 10 of the lower ones were converged saddles that lead to the products, and those were at most 0.5 eV lower.", "As a test of the program alone, VASP made r²SCAN+rVV10 single points on the same structures for 1099 steps of smaller fragments without spin. Its barriers differed from our DFT code's by a mean 0.004 eV (0.6% of their mean size), and by at most 0.03."], "outcome": "The top is a saddle that was converged on DFT's forces, with a negative curvature along its mode. DFT relaxations from its two sides gave the structures before and after it. Those could stop at 0.05 eV/Å, so either may be a shelf and no true minimum.", "top_above_the_reactants_eV": {"rev-vdW-DF2": 0.37, "r²SCAN+rVV10": 0.32, "optB88-vdW": 0.39, "RPBE": 0.61, "range": "0.29 eV, 69% of their mean size (0.07 eV without RPBE)"}, "top_above_the_free_molecule_eV": {"rev-vdW-DF2": -1.43, "r²SCAN+rVV10": -2.02, "optB88-vdW": -1.62, "RPBE": 0.87, "range": "2.89 eV, 195% of their mean size (0.59 eV without RPBE)", "signs": "differ, but only by RPBE's"}, "reaction_energy_eV": {"rev-vdW-DF2": -0.07, "r²SCAN+rVV10": -0.1, "optB88-vdW": 0.0, "RPBE": -0.36, "range": "0.36 eV, 272% of their mean size (0.10 eV without RPBE)", "signs": "too near zero to tell"}, "rates": {"about": "By transition-state theory, at kT/h over the highest in free energy of the top and the two sides, with no tunnelling, diffusion or count of equivalent paths. Where two fragments meet, a constant is per site, and is to be multiplied by both coverages. The adsorbate's atoms vibrate harmonically on a rigid slab, with imaginary modes and those under 50 cm⁻¹ raised to that, which understates the entropy of what is loosely bound.", "°C": [200, 300, 400], "forward": {"rev-vdW-DF2_zero_point_change_to_the_top_eV": 0.0, "rev-vdW-DF2_prefactor_over_the_top_at_300_°C_per_s": "8.7e+11", "log10_rate_constant_per_s": {"rev-vdW-DF2": [8.0, 8.7, 9.2], "r²SCAN+rVV10": [8.6, 9.2, 9.6], "optB88-vdW": [7.8, 8.6, 9.1], "RPBE": [5.4, 6.6, 7.4], "range": [3.2, 2.6, 2.2], "range_without_RPBE": [0.8, 0.6, 0.5]}}, "backward": {"rev-vdW-DF2_zero_point_change_to_the_top_eV": -0.03, "rev-vdW-DF2_prefactor_over_the_top_at_300_°C_per_s": "7.6e+11", "log10_rate_constant_per_s": {"rev-vdW-DF2": [7.5, 8.3, 8.8], "r²SCAN+rVV10": [7.7, 8.5, 9.0], "optB88-vdW": [8.0, 8.7, 9.2], "RPBE": [1.8, 3.6, 4.9], "range": [6.2, 5.1, 4.3], "range_without_RPBE": [0.5, 0.4, 0.4]}}, "from_the_gas": {"about": "Of an ideal gas that is trapped at every collision, and then either leaves or takes this step, on 15 sites a nm².", "collisions_per_site_and_s_at_10_Pa": [5200.0, 4700.0, 4400.0], "log10_chance_per_collision": {"rev-vdW-DF2": [0.0, 0.0, 0.0], "r²SCAN+rVV10": [0.0, 0.0, 0.0], "optB88-vdW": [0.0, 0.0, 0.0], "RPBE": [-16.0, -14.2, -13.0], "range": [16.0, 14.2, 13.0], "range_without_RPBE": [0.0, 0.0, 0.0]}}}, "in_rev-vdW-DF2": {"apart": {"Cu(P(CH3)3)(acac)*": "Cu to 3 Cu; C to 1 Cu", "Cu(acac)*": "Cu to 3 Cu; O to 1 Cu", "P(CH3)3*": "P to 1 Cu"}, "along_the_path": {"before": {"eV_against_the_top_on_the_structures_mesh": -0.35, "parting_Cu1–P20_Å": 2.22, "bonded": "Cu to 3 Cu; C to 1 Cu"}, "top": {"eV_against_the_top_on_the_structures_mesh": 0.0, "parting_Cu1–P20_Å": 2.53, "bonded": "Cu to 3 Cu; C to 1 Cu; P to 1 Cu"}, "after": {"eV_against_the_top_on_the_structures_mesh": -0.27, "parting_Cu1–P20_Å": 3.78, "bonded": "Cu to 3 Cu; C to 1 Cu; P to 1 Cu"}}, "at_the_top": {"bonds_to_the_slab_Å": {"Cu1–Cu(s)": [2.36, 2.48, 2.54], "C8–Cu(s)": [2.37], "P20–Cu(s)": [2.43]}, "own_bonds_Å": {"C2–C6": 1.51, "Cu1–O7": 2.09, "C6–O7": 1.27, "C6–C8": 1.44, "C8–C10": 1.44, "C10–C11": 1.51, "Cu1–O15": 2.03, "C10–O15": 1.27, "Cu1–P20": 2.53, "C16–P20": 1.83, "P20–C21": 1.86, "P20–C25": 1.84}, "bader_charge_e": 0.02, "bader_charges_e": {"Cu1": 0.47, "C2": -0.0, "C6": 0.82, "O7": -1.15, "C8": -0.16, "C10": 0.8, "C11": -0.0, "O15": -1.14, "C16": -0.53, "P20": 1.43, "C21": -0.48, "C25": -0.51}, "work_function_eV": {"clean": 5.04, "with_it": 3.83}, "d_band_centre_of_the_bonded_atoms_when_clean_eV": -2.45, "largest_move_of_a_slab_atom_Å": 0.38, "wavenumbers_cm-1": "56i 34 40 48 64 76 78 91 110 119 128 134 136 144 152 159 169 185 194 204 208 231 247 252 274 332 386 403 520 531 599 622 646 674 707 779 809 817 830 901 905 926 931 938 973 990 994 999 1165 1214 1256 1262 1282 1331 1335 1368 1385 1388 1395 1400 1406 1409 1413 1417 1421 1426 1465 1525 2906 2925 2927 2929 2930 2986 2987 2996 3009 3013 3016 3028 3030 3039 3046 3055", "structure_Å": "Cu1 0.00 0.00 1.92; C2 -1.20 3.93 3.31; H3 -2.24 3.82 2.98; H4 -0.79 4.88 2.95; H5 -1.20 3.95 4.42; C6 -0.39 2.74 2.86; O7 -0.96 1.61 2.86; C8 1.00 2.94 2.55; H9 1.37 3.96 2.72; C10 1.96 1.91 2.82; C11 3.34 2.32 3.27; H12 4.07 1.54 3.01; H13 3.65 3.28 2.82; H14 3.34 2.43 4.36; O15 1.71 0.66 2.79; C16 -3.23 -0.62 3.41; H17 -3.44 -0.90 4.45; H18 -3.01 0.46 3.35; H19 -4.11 -0.83 2.78; P20 -1.80 -1.56 2.78; C21 -0.60 -1.44 4.20; H22 -0.33 -0.39 4.41; H23 0.31 -2.01 3.98; H24 -1.09 -1.86 5.09; C25 -2.31 -3.31 3.06; H26 -1.49 -3.99 2.80; H27 -3.18 -3.55 2.43; H28 -2.58 -3.43 4.12; Cu(s) -0.40 1.02 -0.16; Cu(s) 0.93 -1.26 0.01; Cu(s) -1.59 -1.24 0.38; Cu(s) 0.93 3.18 0.20"}}, "notes": ["Whatever has over nine atoms other than H is in a wider cell than the rest. Each energy is taken against its own cell's clean slab.", "In RPBE the reactant lies above the free molecule at this structure, so that method's rates here mean little."], "run_times": ["a search for a fragment's poses with the learned potential PET-MAD (128 atoms): 1,781 s on 16 vCPUs (AMD EPYC).", "a search for a step's saddles with the learned potential PET-MAD (128 atoms): 1,711 s on 16 vCPUs (AMD EPYC).", "rev-vdW-DF2 search for a saddle and its ends in our DFT code, with the learned potential PET-MAD choosing the steps (128 atoms): 2,337 s on 16 vCPUs (Intel Xeon).", "rev-vdW-DF2 relaxation of a slab in our DFT code (100 atoms): 52 s on 16 vCPUs (AMD EPYC).", "rev-vdW-DF2 single point on a slab in our DFT code, with a search for lower electronic states, 3 runs (100 to 128 atoms): 39 to 812 s each on 16 vCPUs (AMD EPYC, Intel Xeon).", "r²SCAN+rVV10 single point on a slab in our DFT code, with a search for lower electronic states, 2 runs (100 to 128 atoms): 264 to 1,215 s each on 16 vCPUs (AMD EPYC, Intel Xeon).", "optB88-vdW single point on a slab in our DFT code, with a search for lower electronic states, 2 runs (100 to 128 atoms): 137 to 194 s each on 16 vCPUs (AMD EPYC, Intel Xeon).", "RPBE single point on a slab in our DFT code, with a search for lower electronic states, 2 runs (100 to 128 atoms): 118 to 181 s each on 16 vCPUs (Intel Xeon).", "searches for saddles and their ends with a learned potential, and not DFT (128 atoms): 33 s on one shared H100.", "rev-vdW-DF2 force constants of an adsorbate by finite differences in our DFT code, 5 runs (128 atoms): 1,157 to 3,199 s each on 16 vCPUs (AMD EPYC, Intel Xeon)."]}